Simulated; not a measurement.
{"formula": "Li3DyEr2Te6", "space_group": "C2/m", "property": "effective masses", "method": {"name": "r²SCAN+rVV10 without spin–orbit coupling or phonons, as the bare bands' conductivity masses, averaged over each edge's carriers at 300 K", "program": "Our DFT code and BoltzTraP2 26.3.1", "known_error": "We have no test with 4f electrons in the core, and in our tests against HSE06 with spin–orbit coupling, r²SCAN's mean masses were 8% off for the electrons of 12 semiconductors and 13% off for the holes of nine, which were mostly too light."}, "notes": ["A carrier's mass is the harmonic mean over directions.", "The distance to the next band is the least at one k-point, among the states within 0.1 eV of the edge.", "Spin–orbit coupling on its heavy atoms can change the masses markedly.", "Real 4f levels, which are left out, can lie within the gap, and then take the place of a band edge.", "Coordinates of k are in the reciprocal axes of the conventional cell.", "The remaining notes are on the crystal's structure and ground state.", "Dy and Er are calculated as trivalent, with their 4f electrons held in the core, so those moments and levels are left out. Their PAW files are pslibrary's, regenerated with an added f projector that was set by agreement with VASP.", "The gap in r²SCAN+rVV10 is typically 20 to 30% too narrow, by our tests.", "With spin–orbit coupling a gap in r²SCAN+rVV10 is usually too narrow, so it needn't be nearer the real one than the gap without.", "The ground state's values with spin–orbit coupling are our DFT code's without it, plus the changes that VASP finds in r²SCAN, since our DFT code can't add it with our PAW files that hold 4f electrons in the core."], "caution": "The crystal's structure or ground state is in some doubt; see the notes after the results.", "structure": {"cell": {"a": 7.436, "b": 12.879, "c": 7.427, "beta": 109.45}, "sites": [["Li", "2a", 0, 0, 0], ["Li", "4g", 0, 0.3336, 0], ["Dy", "2d", 0, 0.5, 0.5], ["Er", "4h", 0, 0.1667, 0.5], ["Te", "4i", 0.249, 0, 0.7536], ["Te", "8j", 0.248, 0.1676, 0.2466]], "relaxed_in": "r²SCAN+rVV10", "starting_structure": "a calculated one from the Alexandria database"}, "values": {"electron_mass_mₑ": 0.39, "electron_masses_by_direction_mₑ": {"along a": 0.36, "along b": 0.36, "normal to the ab plane": 0.49}, "electron_density_of_states_mass_mₑ": 1.1, "effective_density_of_conduction_states_at_300_K_per_cm3": 2.8e+19, "conduction_bottom_at": "zone-boundary point k = (0.5, 0.5, −0.5)", "distance_to_the_next_conduction_band_eV": 0.4, "hole_mass_mₑ": 0.58, "hole_masses_by_direction_mₑ": {"normal to the ab plane": 0.42, "along b": 0.72, "along a": 0.73}, "hole_density_of_states_mass_mₑ": 2.0, "effective_density_of_valence_states_at_300_K_per_cm3": 6.9e+19, "valence_top_at": "near k = (0.1, 0.09, −0.03)", "distance_to_the_next_valence_band_eV": 0.0}, "ground_state": {"method": "r²SCAN+rVV10", "program": "our DFT code", "energy_above_hull_meV_per_atom": 0, "magnetic_order_without_4f_moments": "none"}, "notes_on_the_results": {"notes": ["The valence band comes within 0.02 eV of its top at Γ too.", "The remaining notes are on the crystal's structure and ground state.", "The ground state's band edges weren't searched for again with spin–orbit coupling, so its gap with that may be too wide."]}, "run_times": {"this_property": ["Our DFT code, r²SCAN+rVV10 single point with band energies, 6 runs (12 atoms, 3×3×3 k-mesh): from 5 s (bands at 55 k-points) to 24 s (bands at 320 k-points) on 16 vCPUs, summing to 94 s.", "Our DFT code, r²SCAN+rVV10 single point with band energies (12 atoms, 3×3×3 k-mesh, bands at 1 k-point): 25 s on 4 vCPUs (Intel Xeon).", "BoltzTraP2, band interpolation and Boltzmann transport (12 atoms, 5 bands, 665 irreducible k-points): 28 s on 4 vCPUs (Intel Xeon).", "Together these used 29 vCPU-minutes."]}}